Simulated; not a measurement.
{"formula": "Sr2CoReO6", "space_group": "P2_1/c", "property": "band gap", "method": {"name": "HSE06, without phonons or spin–orbit coupling", "program": "dft", "known_error": "In our tests on 44 magnetic insulators of 3d metals, HSE06 missed the measured gap, mostly an edge of absorption, by 0.7 eV on average, and was usually too wide."}, "notes": ["HSE06 with spin–orbit coupling isn't set up here for magnets.", "Spin–orbit coupling, which is left out, may change this gap.", "An atomic sphere holds only a third to three quarters of a 4d or 5d ion's spin.", "The remaining notes are on the crystal's structure and ground state.", "The ground state's two gaps alone don't show whether spin–orbit coupling has inverted the bands.", "The magnetic orders were compared without spin–orbit coupling, which is strong on Re, and can change which is lowest.", "r²SCAN+U can choose the wrong magnetic order, or give one to a crystal that really has none."], "caution": "Some of these results are doubtful; see the notes after them.", "structure": {"cell": {"a": 5.581, "b": 5.583, "c": 9.678, "beta": 124.88}, "sites": [["Sr", "4e", 0.2535, 0.0179, 0.7504], ["Co", "2a", 0, 0, 0], ["Re", "2d", 0.5, 0, 0.5], ["O", "4e", 0.2118, 0.0056, 0.2603], ["O", "4e", 0.2608, 0.7129, 0.0218], ["O", "4e", 0.3105, 0.2316, 0.0257]], "relaxed_in": "r²SCAN+U (U = 2.3 eV on Co)", "starting_structure": "a calculated one from the Materials Project"}, "values": {"band_gap_eV": 1.03, "gap_type": "direct", "valence_top_at": "Γ", "conduction_bottom_at": "Γ", "least_direct_gap_eV": 1.03, "band_gap_with_spin_orbit_eV": null, "sizes_of_the_largest_moments_within_atomic_spheres_μB": {"Co": 2.62, "Re": 0.42}}, "ground_state": {"method": "r²SCAN+U", "program": "dft", "energy_above_hull_meV_per_atom": 0, "band_gap_eV": 0.13, "band_gap_with_spin_orbit_eV": 0.1, "magnetic_order": "ferrimagnetic"}, "notes_on_the_results": {"notes": ["Both edges belong to the minority spin.", "HSE06 can hold up moments and open a false gap in a compound of a 4d or 5d metal that is really a metal, as many ruthenates and molybdates are.", "The remaining notes are on the crystal's structure and ground state.", "The lowest calculated mixture of competing phases rests on the fitted energy of Co, with which that metal's compounds are usually off by 0.1 eV for each of its atoms, and seldom by over 0.3. Alloys and other metal-rich compounds of Co are left out in r²SCAN+U, and one of them might lower the mixture."]}, "run_times": {"this_property": ["HSE06 single point with band energies, 2 runs (20 atoms, 36 k-points, spin-polarised): 1.9 min (bands at 5 k-points) and 2.1 min (bands at 12 k-points) on 16 vCPUs (AMD EPYC)."]}}